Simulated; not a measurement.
{"formula": "AgV2O6H", "space_group": "C2/c", "property": "refractive index and optical absorption", "method": {"name": "r²SCAN by independent particles, moved to HSE06's gap, without excitons, local fields, phonons or spin–orbit coupling", "program": "dft", "known_error": "In our tests on 54 crystals with direct gaps over 1.2 eV, it missed the refractive index measured below the gap by 3% on average, while Abbe numbers were about a quarter too high, and absorption near the edge was often only half the measured."}, "notes": ["The onsets share the error of HSE06's gap. In our tests on 25 oxides of early transition metals to which it gave 2 to 4 eV, HSE06 missed the measured gap, mostly an edge of absorption, by 0.4 eV on average, and was usually too wide.", "Coordinates of k are in the reciprocal axes of the conventional cell.", "The remaining notes are on the crystal's structure and ground state.", "r²SCAN puts Cu's and Ag's filled d levels too high, so such a compound's gap is typically 0.8 to 1.5 eV too narrow, and can close."], "structure": {"cell": {"a": 10.744, "b": 9.647, "c": 5.763, "beta": 106.9}, "sites": [["Ag", "4e", 0, 0.1528, 0.25], ["V", "8f", 0.2402, 0.4092, 0.2247], ["O", "8f", 0.0936, 0.101, 0.6794], ["O", "8f", 0.1754, 0.2558, 0.1905], ["O", "8f", 0.1878, 0.502, 0.9488], ["H", "4e", 0, 0.8864, 0.25]], "relaxed_in": "r²SCAN", "starting_structure": "a calculated one from the Alexandria database"}, "values": {"refractive_index_at_long_wavelengths": 2.09, "electronic_permittivity": 4.36, "refractive_index_at_589_nm": 2.2, "refractive_index_at_589_nm_by_polarisation": {"at 5° from c": 2.07, "along b": 2.24, "nearly perpendicular to the bc plane": 2.3}, "birefringence_at_long_wavelengths": 0.182, "birefringence_at_589_nm": 0.23, "abbe_number": 12, "onset_of_direct_absorption_at_1_per_μm_eV": 3.26, "onset_above_band_gap_eV": 0.14, "onset_of_direct_absorption_at_10_per_μm_eV": 3.38, "direct_absorption_at_589_nm_per_μm": 0, "efficiency_of_an_ideal_solar_cell_0.5_μm_thick_by_direct_absorption_percent": 2.4}, "ground_state": {"method": "r²SCAN", "program": "dft", "energy_above_hull_meV_per_atom": 56, "magnetic_order": "none"}, "notes_on_the_results": {"notes": ["Every transition is moved up by 1.17 eV, which makes the least direct gap 3.26 eV, as in HSE06. The band gap in HSE06 is 3.12 eV, and without phonons nothing is absorbed between the two.", "The transition across r²SCAN's least direct gap, at a point near k = (0, 0.8, 0), is weak: its Kane energy 2|p|²/m is 0.04 eV, as a mean over polarisations. The first transition at that point whose mean Kane energy is 1 eV or more lies 2.22 eV higher.", "The polarisations' onsets lie close together: their spread, from where one reaches 1 per μm to where all do, is 0.03 eV.", "Up to 10 eV, the mean ε₂, smoothed by 0.1 eV, has peaks of 2.8 at 3.7 eV, 4.1 at 4.5 eV, 5.0 at 5.2 eV and 4.3 at 8.7 eV.", "Sunlight (AM1.5G) offers 1.3 mA/cm² above the band gap of 3.12 eV, of which a film 500 nm thick on a mirror, with no reflection at its front, absorbs 0.9 by direct transitions. With only the radiative loss of a perfect absorber with that gap, a film's efficiency would be 2.4%."]}, "run_times": {"this_property": ["HSE06 single point with band energies (20 atoms, 36 k-points, bands at 7 k-points): 15 s on 16 vCPUs (AMD EPYC).", "r²SCAN single point with independent-particle optics (20 atoms, 60 k-points, 30-point k-mesh for the optics, 163 bands, k·p interpolation between the k-points): 43 s on 4 vCPUs (AMD EPYC).", "r²SCAN single point with independent-particle optics (20 atoms, 60 k-points, 1 k-point for the optics, 49 empty bands): 34 s on 4 vCPUs (Intel Xeon).", "Together these used 9.1 vCPU-minutes."]}}